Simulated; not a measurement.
{"formula": "CrRh3Ir2", "space_group": "P2_1/m", "property": "Bader charges", "method": {"name": "r²SCAN, with Bader's analysis of the density", "program": "our DFT code", "known_error": "In our tests on over 100 crystals, our DFT code's and VASP's mean charges of an element differed by 0.01 e in the median, and by about 0.3 e at most, in perchlorates, where our DFT code's match a calculation with all the electrons."}, "notes": ["Sites are numbered by element in the order of the structure's list, and are given only where an element's atoms differ by 0.05 e or more.", "A Bader charge is not an oxidation state: in a salt it's usually smaller, and in an alloy it also counts how the atoms share the space.", "Our own script averages the atoms' charges, and gives any maximum of the density on a bond between two like atoms of a non-metal or metalloid to those atoms.", "Electrons between the atoms, as in an electride, count as an atom's unless the density has a maximum there.", "The values leave out spin–orbit coupling.", "The remaining notes are on the crystal's structure and ground state.", "r²SCAN puts the magnetic metals Cr, Fe and Co too low in energy beside many of their compounds, so one that has been made can seem unstable, most of all where that element is among its competing phases.", "r²SCAN can give a metal moments that are too large, or that the real one lacks, and can choose the wrong order."], "structure": {"cell": {"a": 5.365, "b": 3.807, "c": 8.079, "beta": 90.19}, "sites": [["Cr", "2e", 0.1269, 0.25, 0.2466], ["Rh", "2e", 0.1253, 0.25, 0.5815], ["Rh", "2e", 0.6273, 0.25, 0.2524], ["Rh", "2e", 0.6285, 0.25, 0.9117], ["Ir", "2e", 0.1249, 0.25, 0.92], ["Ir", "2e", 0.6285, 0.25, 0.5854]], "relaxed_in": "r²SCAN", "starting_structure": "a calculated one from the Alexandria database"}, "values": {"mean_charges_e": {"Cr": 1.07, "Rh": -0.11, "Ir": -0.37}, "charges_of_unlike_sites_e": {"Rh1": -0.15, "Rh2": -0.11, "Rh3": -0.08, "Ir1": -0.41, "Ir2": -0.32}, "mean_basin_volumes_Å3": {"Cr": 9.2, "Rh": 13.9, "Ir": 15.8}}, "ground_state": {"method": "r²SCAN", "program": "our DFT code", "energy_above_hull_meV_per_atom": 39, "magnetic_order": "ferromagnetic"}, "run_times": {"this_property": ["Our DFT code, r²SCAN single point with Bader charges (12 atoms, 560 k-points, spin-polarised): 54 s on 16 vCPUs (AMD EPYC)."]}}